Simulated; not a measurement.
{"formula": "Cu2InAlS4", "space_group": "I-4", "property": "point defect", "of": {"defect": "Cu on In's site"}, "method": {"name": "HSE06 supercell at one k-point, with the atoms held where r²SCAN left them after a search in PBEsol, and corrected for its size", "program": "VASP 6.6.1, with our DFT code for the band gap and the permittivities, and pydefect 0.10.1 for the correction"}, "notes": ["Charges from +2 to −4 were calculated, in a supercell of 48 atoms whose images lie 10.1 Å apart. There, at one mean-value k-point, away from Γ, VASP relaxed 23 defect structures with PBEsol, and then, with r²SCAN, the best at each charge that the defect held. A relaxation stops, often at its first step in the second functional, once it is predicted to gain under 4 meV more in the first or 8 meV in the second, and that gain is counted. One that runs out of steps may have up to 50 meV left. The size correction (after Kumagai and Oba) uses a static permittivity of 9.2 to 9.7 by axis.", "VASP then ran HSE06 on five of the defect's structures and on the perfect cell, with the atoms held. Those are the states that were stable in r²SCAN or might become so, with any other spin that lay lowest in PBEsol but that neither of the two could hold, and the hybrid hasn't tested any other charge. The valence-band top is the perfect cell's highest level, moved by r²SCAN's step from its k-point to the true top, and the gap of 2.1 eV is HSE06's by our DFT code.", "Where Cu has a partly filled d or f shell, its levels are less sure, since its structures and spins come from semilocal functionals, and a hybrid too can misplace such a shell.", "Each charge's spin was chosen at a k-point that splits degenerate levels, and in PBEsol unless another came close there, so a higher one may be the true one. Only the nearest neighbours are listed, so longer bonds may be left out.", "The remaining notes are on the crystal's structure and ground state.", "r²SCAN puts Cu's and Ag's filled d levels too high, so such a compound's gap is typically 0.6 to 1.1 eV too narrow, and can close."], "values": {"host_band_gap_eV": 2.06, "stable_charges": [0, -1, -2], "transition_levels": [{"charges": "0/-1", "above_valence_band_eV": 0.43, "below_conduction_band_eV": 1.64}, {"charges": "-1/-2", "above_valence_band_eV": 1.23, "below_conduction_band_eV": 0.84}]}, "structure": {"cell": {"a": 5.406, "c": 10.805}, "sites": [["Cu", "2a", 0, 0, 0], ["Cu", "2c", 0, 0.5, 0.25], ["In", "2b", 0, 0, 0.5], ["Al", "2d", 0, 0.5, 0.75], ["S", "8g", 0.2319, 0.2399, 0.8674]], "relaxed_in": "r²SCAN", "starting_structure": "a calculated one from the Materials Project"}, "ground_state": {"method": "r²SCAN", "program": "our DFT code", "energy_above_hull_meV_per_atom": 5, "magnetic_order": "none"}, "notes_on_the_results": {"notes": ["As the Fermi level rises through the gap, the defect's charge goes from 0 to −1, then −2. (0/−1) lies 0.43 eV above the valence-band top and 1.64 eV below the conduction-band bottom. (−1/−2) lies 1.23 eV above the valence-band top and 0.84 eV below the conduction-band bottom. No positive state was found to be stable in the gap (though the crossing (+1/0) lies only 0.10 eV inside the valence band).", "Counting from the valence-band top, the study from r²SCAN's energies, in the same gap, has (0/−1) at 1.04 eV; (−1/−2) at 1.64 eV.", "At a charge of −2, it has 4 S at 2.32 Å, where In had 4 S at 2.48 Å. At a charge of −1, with one unpaired electron and 36% of the atoms' spin on one Cu, it has 4 S at 2.32 Å, where In had 4 S at 2.48 Å. At a charge of 0, with two unpaired electrons and 32% of the atoms' spin on two Cu and one S, it has 4 S at 2.31 Å, where In had 4 S at 2.48 Å."], "on_the_method": {"known_error": "This sort of defect wasn't checked systematically, but donors' levels deeper than 0.1 eV were 0.3 eV from measured ones on average, and anion vacancies' 0.5 eV."}}, "run_times": {"this_property": ["Our DFT code, r²SCAN single point (8 atoms, 75 k-points): 6 s on 4 vCPUs (Intel Xeon 6975P-C).", "Our DFT code, HSE06 single point (8 atoms, 5×5×5 k-mesh): 42 s on 16 vCPUs (AMD EPYC).", "Our DFT code, r²SCAN single point with band energies (8 atoms, 128 k-points, bands at 4 k-points): 8 s on 4 vCPUs (AMD EPYC).", "Our DFT code, r²SCAN DFPT Γ-point phonons, permittivity and Born charges with their ground state (8 atoms, 128 k-points, further k-points of its own for the field's response): 32 s on 16 vCPUs (AMD EPYC 9R45).", "pydefect, finite-size charge corrections, 34 runs: 2 to 4 s each on 4 vCPUs, summing to 86 s.", "Its runs, timed or not, include those on the perfect crystal, and the semilocal search for the defect's structures."]}}